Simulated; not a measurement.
{"material": "amorphous Hf₅₉La₃₆Mg₅ oxide", "family": "amorphous high-κ oxides", "design": {"base": "Hf", "second": "Mg", "second_percent": 5, "third": "La", "third_percent": 36, "fourth": null, "fourth_percent": 0, "nitrogen": 0}, "nominal_atomic_percent": {"Hf": 21.3, "La": 13.0, "Mg": 1.81, "O": 63.9}, "method": "One cell of this glass, which learned potentials quenched from the melt and DFT then relaxed. One cell's values scatter about the glass's. Springs kept the hot anions from pairing. So fast a quench leaves more disorder than a real glass has, and the composition may really crystallise or unmix. VASP then calculated the cells in r²SCAN+rVV10 at one k-point, without spin. A cell counts as relaxed if no force is over 0.15 eV/Å. A learned potential proposes how the ions follow a strain or a field, and directions in which it slides are pinned. That can leave one cell's modulus a fifth too high. The moduli are Voigt's averages, an upper bound. Neighbours are counted within 1.32 times the cation's usual distance to its three nearest anions, and their means are over the cations. The mean bond length averages each kind of bond's median. The formation energy is from the elements' crystals and molecules, whose runs had their own cutoff and k-meshes, with no correction. The electrons' responses are plain r²SCAN's. The spectrum is of independent electrons on a finer mesh, with the empty bands raised by HSE06's shift. Tauc's line is fitted where α is 30,000 to 200,000 per cm, and no gap is given where it ends well below the cells' lowest transitions. The index is at 633 nm, from ε∞ in a finite field, with that spectrum's dispersion.", "check_against_measurements": {"summary": "Against measurements on dense films and bulk glasses of oxides and oxynitrides, this method's mean error, and its root-mean-square error in a change, were: density 1% low and 5% (45 cases); Young's modulus 18% low and 21% (29 cases); index 1% high and 3% (34 cases); dielectric constant κ 3% low and 37% (76 cases); Tauc gap 13% low and 23% (31 cases, and 1 with no value). Over amorphous materials of all sorts, they were 1% high and 2% for 50 bond lengths, and 1% high and 13% for 53 coordination numbers. No formation energy or thermal conductivity was compared.", "properties": {"density": {"bar": "met", "least_change_taken_as_resolved": "12%"}, "Young's modulus": {"bar": "missed, with an error in a change of 21% (23% among films), against a bar of 11% and 64% for predicting no change", "least_change_taken_as_resolved": "26%"}, "refractive index": {"bar": "missed, with an error in a change of 4.1% among films, against a bar of 3.5% and 19% for predicting no change", "least_change_taken_as_resolved": "7%"}, "dielectric constant κ": {"bar": "missed, with an error in a change of 37% (45% among films), against a bar of 15% and 90% for predicting no change", "least_change_taken_as_resolved": "57%"}, "Tauc gap": {"bar": "missed, with an error in a change of 23%, against a bar of 9% and 39% for predicting no change", "least_change_taken_as_resolved": "26%"}, "mean bond length": {"bar": "missed, with an error in a change of 2.7% among films, against a bar of 2% and 22% for predicting no change", "least_change_taken_as_resolved": "4%"}, "mean coordination number": {"bar": "missed, with an error in a change of 13% (15% among films), against a bar of 10% and 69% for predicting no change", "least_change_taken_as_resolved": "17%"}}}, "known_limit": "In the comparison with measurements, five of nine films with much La or Zr had a calculated κ of 1.6 to 1.8 times the measured one, though two of LaLuO₃ had a third too little. So a rise in κ that comes from adding either may not be real.", "atoms_in_the_cell": {"Hf": 21, "La": 12, "Mg": 2, "O": 62}, "density_g_per_cm3": 7.762, "youngs_modulus_gpa": 100.987, "mean_coordination": 6.257, "mean_bond_length_angstrom": 2.229, "formation_energy_ev_per_atom": -3.717, "static_dielectric_constant": 21.067, "refractive_index": 2.033, "tauc_gap_ev": 5.501, "bulk_modulus_gpa": 81.603, "shear_modulus_gpa": 39.029, "electronic_dielectric_constant": 4.015, "hse06_gap_between_levels_at_gamma_ev": 5.05, "failures": [], "structure_from_the_learned_potential": {"cubic_cell_side_angstrom": 11.196, "positions_angstrom": {"Hf": [[10.091, 5.915, 9.822], [4.393, 8.545, 7.496], [0.528, 3.072, 4.274], [0.111, 5.697, 6.27], [8.191, 8.767, 8.69], [0.821, 8.824, 0.977], [6.919, 4.555, 9.184], [10.74, 11.011, 10.206], [7.204, 1.253, 9.531], [3.448, 3.916, 2.188], [6.872, 6.901, 6.355], [8.557, 0.998, 4.169], [8.782, 3.402, 6.977], [5.911, 9.781, 4.24], [0.106, 5.73, 1.374], [8.277, 10.443, 1.431], [10.942, 0.445, 6.747], [5.851, 9.813, 10.701], [3.867, 9.385, 1.933], [4.392, 2.975, 10.268], [7.423, 6.985, 0.49]], "La": [[3.92, 6.707, 10.616], [5.597, 1.139, 1.947], [5.748, 3.214, 5.159], [9.68, 8.861, 4.984], [0.54, 2.932, 9.144], [8.625, 5.284, 3.604], [2.994, 0.03, 9.506], [3.193, 0.361, 5.55], [9.984, 2.479, 1.149], [2.333, 6.837, 3.801], [3.291, 5.015, 7.049], [0.986, 8.498, 8.062]], "Mg": [[5.611, 6.615, 3.633], [2.023, 1.058, 1.579]], "O": [[6.534, 0.599, 4.353], [4.287, 10.691, 0.472], [7.775, 8.965, 11.17], [1.215, 9.701, 10.348], [5.128, 1.123, 9.593], [9.225, 0.046, 5.8], [2.834, 9.994, 7.478], [0.956, 1.545, 5.624], [10.238, 10.031, 0.786], [4.488, 8.263, 3.517], [1.91, 5.28, 1.976], [9.196, 5.937, 0.779], [6.618, 3.036, 10.54], [3.881, 2.411, 6.072], [8.522, 8.141, 6.872], [5.343, 8.122, 0.564], [7.19, 2.577, 7.967], [3.113, 7.118, 8.381], [0.696, 0.503, 8.598], [8.07, 2.804, 5.121], [1.993, 2.548, 2.954], [0.18, 7.502, 2.448], [10.711, 6.611, 8.045], [1.198, 4.592, 7.714], [6.286, 7.909, 8.106], [4.053, 5.377, 3.523], [8.171, 1.243, 2.088], [1.502, 4.764, 4.933], [9.119, 4.274, 9.045], [0.303, 7.077, 10.919], [9.965, 9.735, 8.826], [2.77, 2.507, 9.268], [6.275, 5.863, 10.553], [10.29, 3.992, 5.685], [10.332, 1.796, 3.461], [2.678, 7.915, 1.185], [7.043, 8.173, 4.712], [7.075, 10.445, 8.978], [0.29, 9.798, 6.204], [4.153, 10.881, 3.417], [10.628, 4.278, 2.69], [9.9, 6.541, 4.989], [6.924, 0.254, 0.162], [3.974, 4.569, 0.331], [8.454, 7.006, 9.677], [5.155, 3.082, 3.0], [6.383, 9.941, 2.182], [11.121, 4.379, 10.967], [8.805, 10.238, 3.347], [0.586, 1.293, 0.175], [7.064, 6.485, 2.337], [9.198, 1.157, 10.337], [4.968, 9.871, 6.003], [10.012, 2.045, 7.652], [4.434, 9.271, 9.414], [7.473, 5.147, 7.274], [3.621, 2.109, 0.86], [4.805, 6.889, 6.237], [1.92, 10.255, 1.964], [6.703, 5.447, 4.842], [1.501, 7.128, 6.04], [4.91, 4.391, 8.768]]}}, "structure_relaxed_by_dft": {"cubic_cell_side_angstrom": 11.136, "positions_angstrom": {"Hf": [[10.034, 5.903, 9.825], [4.46, 8.44, 7.369], [0.525, 3.113, 4.274], [11.09, 5.693, 6.276], [8.192, 8.711, 8.647], [0.833, 8.775, 0.994], [6.949, 4.623, 9.164], [10.74, 10.936, 10.161], [7.206, 1.279, 9.448], [3.438, 3.926, 2.178], [7.035, 6.871, 6.257], [8.567, 0.918, 4.139], [8.696, 3.403, 6.91], [5.92, 9.707, 4.188], [0.061, 5.74, 1.462], [8.254, 10.376, 1.395], [10.875, 0.5, 6.735], [5.844, 9.774, 10.614], [3.88, 9.304, 1.889], [4.411, 3.032, 10.206], [7.282, 6.955, 0.569]], "La": [[3.876, 6.716, 10.431], [5.584, 1.134, 1.893], [5.712, 3.005, 5.101], [9.868, 8.743, 4.892], [0.428, 2.909, 9.19], [8.422, 5.145, 3.535], [3.04, 0.057, 9.402], [2.983, 0.169, 5.438], [9.979, 2.45, 1.185], [2.327, 6.803, 3.854], [3.139, 4.383, 7.108], [1.02, 8.509, 7.928]], "Mg": [[5.498, 6.533, 3.842], [2.071, 1.05, 1.591]], "O": [[6.53, 0.59, 4.283], [4.253, 10.637, 0.415], [7.759, 8.907, 11.084], [1.271, 9.645, 10.292], [5.125, 1.154, 9.517], [9.23, 11.086, 5.754], [2.893, 9.924, 7.424], [0.936, 1.678, 5.68], [10.214, 9.971, 0.781], [4.437, 8.22, 3.509], [1.86, 5.255, 2.077], [9.092, 5.948, 0.902], [6.609, 3.053, 10.474], [3.779, 2.291, 6.055], [8.572, 8.256, 6.801], [5.311, 8.09, 0.54], [7.094, 2.606, 7.877], [3.048, 7.106, 8.154], [0.746, 0.534, 8.559], [8.051, 2.709, 5.079], [2.023, 2.554, 2.969], [0.158, 7.525, 2.545], [10.634, 6.645, 8.074], [1.002, 4.573, 7.747], [6.351, 7.828, 8.016], [3.975, 5.266, 3.633], [8.164, 1.223, 2.077], [1.483, 4.805, 5.085], [9.118, 4.205, 9.109], [0.271, 7.066, 10.939], [9.978, 9.721, 8.731], [2.798, 2.713, 9.068], [6.179, 5.834, 10.55], [10.216, 3.948, 5.627], [10.343, 1.747, 3.462], [2.668, 7.837, 1.172], [7.051, 8.1, 4.601], [7.088, 10.403, 8.9], [0.588, 9.988, 6.012], [4.148, 10.836, 3.347], [10.554, 4.266, 2.756], [9.419, 6.41, 5.154], [6.914, 0.282, 0.124], [3.883, 4.611, 0.305], [8.339, 6.894, 9.653], [5.215, 3.113, 2.898], [6.345, 9.869, 2.107], [11.061, 4.39, 11.012], [8.786, 10.108, 3.299], [0.642, 1.296, 0.179], [6.816, 6.355, 2.358], [9.198, 1.147, 10.294], [4.943, 9.844, 5.916], [9.887, 2.04, 7.656], [4.465, 9.161, 9.322], [7.629, 5.185, 7.303], [3.612, 2.125, 0.806], [4.944, 6.934, 6.038], [1.926, 10.195, 1.981], [6.642, 5.257, 4.913], [0.88, 7.362, 5.717], [4.945, 4.429, 8.708]]}}, "run_times": ["melt and quench on the learned potential PET-MAD-S 1.6 (with VASP's single points, to correct its pressure), 6 runs (97 to 103 atoms): 7,594 to 10,497 s each on 4 vCPUs (AMD EPYC).", "r²SCAN+rVV10 relaxation in VASP, 6 runs (97 to 103 atoms): 631 to 6,796 s each on 16 vCPUs (AMD EPYC, Intel Xeon).", "r²SCAN response to a field in VASP, 4 runs (97 to 103 atoms): 2,618 to 6,656 s each on 16 vCPUs (AMD EPYC).", "r²SCAN+rVV10 force constants in VASP, 4 runs (97 to 103 atoms): 955 to 2,442 s each on 16 vCPUs (AMD EPYC, Intel Xeon).", "r²SCAN+rVV10 elastic constants in VASP, 6 runs (97 to 103 atoms): 2,150 to 5,168 s each on 16 vCPUs (AMD EPYC).", "HSE06 levels in VASP, 4 runs (97 to 103 atoms): 310 to 640 s each on 16 vCPUs (AMD EPYC, Intel Xeon).", "r²SCAN optical spectrum in VASP, 4 runs (97 to 103 atoms): 792 to 1,689 s each on 16 vCPUs (AMD EPYC, Intel Xeon)."]}